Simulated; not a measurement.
{"formula": "RbZnVF6", "space_group": "Imma", "property": "magnetic ground state among collinear orders", "method": {"name": "r²SCAN+U (U = 1 eV on V)", "program": "dft", "known_error": "On oxides and halides with a U in our tests, it told rightly whether a magnet has a net moment or is an antiferromagnet in 158 of 184, missed measured ordered moments by 0.3 μB on average, and gave an order to 10 of 11 that really have none. Its competing phases and elements may have used any of our builds. Put on one zero, their energies agreed within 0.13 meV per atom in nine of ten, but about one magnetic run in fifty ended in another state."}, "notes": ["The moments are spins alone, and a site's is that within a sphere whose radius is about 0.4 of its atom's shortest bond.", "In our tests on five chlorides and bromides, the gap in r²SCAN with a U was up to 1.5 eV too narrow. We have tested no fluoride, whose gap may be several eV too narrow."], "caution": "Some of these results are doubtful; see the notes after them.", "structure": {"cell": {"a": 7.196, "b": 7.454, "c": 10.348}, "sites": [["Rb", "4e", 0, 0.25, 0.6135], ["Zn", "4c", 0.25, 0.25, 0.25], ["V", "4a", 0, 0, 0], ["F", "4e", 0, 0.25, 0.3264], ["F", "4e", 0, 0.25, 0.9334], ["F", "16j", 0.1914, 0.0476, 0.1233]], "relaxed_in": "r²SCAN+U (U = 1 eV on V)", "starting_structure": "a calculated one from the Alexandria database"}, "values": {"magnetic_order": "antiferromagnetic", "kind_of_order_is_decided_in_this_method": true, "net_moment_μB_per_formula_unit": 0.0, "site_moments_μB": {"V": [1.52, -1.52]}, "list_of_orders": [{"order": "the ground state's order (spins opposed in all of the V–V pairs at 3.73 Å, all at 6.30 Å and none at 7.20 Å)", "energy_meV_per_magnetic_atom": -1.2}, {"order": "spins opposed in all of the V–V pairs at 3.73 Å, half at 6.30 Å and all at 7.20 Å", "energy_meV_per_magnetic_atom": -1.1}, {"order": "spins opposed in all of the V–V pairs at 3.73 Å, none at 6.30 Å and none at 7.20 Å", "energy_meV_per_magnetic_atom": -1.1}, {"order": "spins opposed in half of the V–V pairs at 3.73 Å, half at 6.30 Å and none at 7.20 Å", "energy_meV_per_magnetic_atom": -0.6}, {"order": "parallel spins", "energy_meV_per_magnetic_atom": 0}]}, "ground_state": {"method": "r²SCAN+U", "program": "dft", "energy_above_hull_meV_per_atom": 16}, "notes_on_the_results": {"notes": ["By their coarse meshes of k-points, the list's energies can be several meV off.", "The crystal lies 16 meV per atom above another structure of this formula, one built by analogy with a form of RbCuVF₆, in space group Pnma.", "Spins are opposed in all of the V–V pairs at 3.73 Å. The spins form alternating (011) layers, 3.0 Å apart.", "This is the lowest state found from ten collinear starts. The list's distances and energies, per V, are from rougher runs with fewer k-points, on the structure relaxed from parallel spins. With the full k-points, and relaxed only where that promised a gain, this state lies 1.2 meV per V below parallel spins. Relaxing this order promised next to no gain, so its structure is the one to which the parallel start relaxed. The list leaves out further states, from −0.6 up.", "The electrons with a U may settle in several states, and this is the lowest that a search found in this cell."]}}